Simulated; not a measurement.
{"conductor": "Mo (bcc)", "boundary": "Σ7 (321)[-111] symmetric tilt boundary", "disorientation_deg": 38.2, "series": ["The resistance of grain boundaries in Mo (bcc): symmetric tilt about [-111]", "The resistance of grain boundaries in Mo (bcc): symmetric tilt about [11-2]", "The resistance of the Σ7 (321)[-111] symmetric tilt boundary in cubic conductors"], "method": "Landauer transmission at zero bias between two semi-infinite perfect crystals, from plane-wave PAW DFT in our DFT code, in r²SCAN, PBEsol and LAK (the meta-GGA of Lebeda, Aschebrock and Kümmel), all on one structure. The junction's potential comes from a slab of 59 atoms, with about 15 Å or more of each crystal, k-points that span 38 Å or more, a Gaussian smearing of 0.1 eV and no search for lower electronic states. The program then solved that slab again with Fermi–Dirac occupations at 300 K, on k-points that it chose for an error of 1% in the resistance (812 inequivalent ones in r²SCAN, where the table of runs counts the first run's). Each crystal's potential comes from a bulk run of its own. The plane waves fade out smoothly around 450 eV in r²SCAN, 300 eV in PBEsol and 570 eV in LAK. The conductance per area, G, is averaged over the electrons' energies at 300 K, with the atoms at rest, and is summed over 1,456 inequivalent k-points in r²SCAN, which the program refined. With G₁ and G₂ the perfect crystals' ballistic conductances, the specific resistance is 1/G − (1/G₁ + 1/G₂)/2, a formula that takes the arriving electrons' directions to be randomised. 1 fΩ m² is 10⁻¹⁵ Ω m².", "structure_found_by": "The clean boundary is flat, ordered and at 0 K. 2,444 trials on interatomic potentials, ranked by the learned potential PET-MAD, proposed its forms. r²SCAN relaxed the best in a periodic bicrystal, whose boundaries are about 13 Å apart, and this is the lowest that ended soundly, or the simplest that ties with it. It was then set between two perfect crystals at r²SCAN's lattice, which were held at the offset of that bicrystal's grains, and r²SCAN relaxed the 20 Å between them again, in a slab with about 7 Å or more of each.", "tests": "On 15 ordered grain boundaries in 11 conductors, 25 Å of each crystal in the slab changed the resistance by at most 0.5%. Relaxing a region about 10 Å thicker around each of those boundaries changed its resistance by at most 2%. As a second code, SIESTA with TBtrans repeated 200 of our smaller ordered boundaries in PBEsol, on the same structures and by the same formula. Of those, 95 had a guest, and 183 were drawn at random. It gave no result on 2 more. Our DFT code's whole resistance differed from SIESTA's by a median 1.3%, and by at most 20%.", "lab_check": "This method missed its lab check. As a share of what measured polycrystals show for each boundary crossed, which is itself uncertain by up to twofold, the median resistance of clean coincidence boundaries was about 90% in Al, 20% in Cu and 20% in Ni. Against less certain measurements it was about 50% in Au and 80% in Mo. Aluminium's coherent twin resisted 9 times as much as in its one measurement, in each of two programs. Earlier studies by this method missed too, as real boundaries in bulk metals resisted more than the calculated ones.", "doubts": ["Some of these results are doubtful; see the notes after them."], "results": {"r²SCAN": {"specific_resistance_fOhm_m2": 0.762, "conductance_per_fOhm_m2": 0.6246, "perfect_crystal's_ballistic_conductance_per_fOhm_m2": 1.19, "percent_of_channels_reflected": 47.6, "program's_estimate_of_the_k_sum's_error_in_the_conductance_percent": 0.7}, "PBEsol": {"specific_resistance_fOhm_m2": 0.732, "conductance_per_fOhm_m2": 0.6478, "perfect_crystal's_ballistic_conductance_per_fOhm_m2": 1.23, "percent_of_channels_reflected": 47.5, "program's_estimate_of_the_k_sum's_error_in_the_conductance_percent": 0.6}, "LAK": {"specific_resistance_fOhm_m2": 0.798, "conductance_per_fOhm_m2": 0.5988, "perfect_crystal's_ballistic_conductance_per_fOhm_m2": 1.15, "percent_of_channels_reflected": 47.8, "program's_estimate_of_the_k_sum's_error_in_the_conductance_percent": 0.7}}, "range_across_methods_as_percent_of_their_mean": 8.6, "resistivity_that_one_such_boundary_across_a_line_every_10_nm_would_add_uOhm_cm": {"r²SCAN": 7.62, "PBEsol": 7.32, "LAK": 7.98}, "copper_calculated_likewise": {"boundary": "Σ5 (210)[001] symmetric tilt boundary", "specific_resistance_fOhm_m2": {"r²SCAN": 0.142, "PBEsol": 0.14, "LAK": 0.146}, "this_boundary's_over_that": {"r²SCAN": 5.4, "PBEsol": 5.2, "LAK": 5.5}}, "the_boundary": {"about": "In r²SCAN, for the clean boundary in the periodic bicrystal. A bond joins atoms within 3.8 Å. An atom is disturbed if its neighbours lie, as a root mean square, over a tenth of the shortest bond from their places in either grain.", "lattice_constants_A": [3.151, 3.151, 3.151], "energy_J_m2": 1.988, "excess_volume_A3_per_A2": 0.24, "repeat's_area_A2": 18.6, "the_boundary's_plane_is": "no mirror or glide plane", "disturbed_atoms_per_nm2": 32.3, "net_bonds_missing_per_nm2": 10.8, "shortest_distances_A": {"bicrystal": {"Mo–Mo": 2.5}, "bulk": {"Mo–Mo": 2.73}}}, "its_electrons": {"method": "r²SCAN", "percent_reflected_at_0.15_eV_below_the_Fermi_level_at_it_and_0.15_eV_above": [47, 48, 48], "least_and_most_Bader_charge_e": {"between_the_crystals": {"Mo": [-0.1, 0.05]}, "in_the_lower_crystal": {"Mo": 0.01}}}, "structure": {"repeat_in_the_plane_A": [[2.7287, 0.0, 0.0], [-0.9096, 6.8065, 0.0]], "lower_crystal": {"fills_the_heights_below_A": 3.261, "vectors_A": [[2.7287, 0.0, 0.0], [-0.9096, 6.8065, 0.0], [-0.9096, 2.4309, 0.8421]], "atoms_A": [["Mo", -0.016, 4.577, 6.208]]}, "atoms_between_A": [["Mo", 1.806, 4.085, 3.684], ["Mo", 0.89, 6.52, 4.518], ["Mo", 0.889, 2.142, 5.364], ["Mo", -0.02, 4.569, 6.197], ["Mo", -0.019, 0.206, 7.046], ["Mo", 1.804, 2.635, 7.913], ["Mo", 0.9, 5.049, 8.697], ["Mo", 0.903, 0.71, 9.563], ["Mo", 0.003, 3.085, 10.526], ["Mo", 1.781, 5.498, 11.087], ["Mo", 1.855, 1.111, 12.125], ["Mo", -0.011, 5.65, 13.407], ["Mo", 0.953, 3.133, 13.827], ["Mo", 1.831, 0.8, 14.917], ["Mo", 1.838, 5.112, 15.769], ["Mo", 0.008, 2.725, 16.513], ["Mo", 0.935, 0.29, 17.411], ["Mo", 0.93, 4.658, 18.249], ["Mo", 1.833, 2.23, 19.074], ["Mo", 1.83, 6.602, 19.93], ["Mo", 0.015, 4.168, 20.768], ["Mo", 0.924, 1.745, 21.614], ["Mo", 0.931, 6.116, 22.446]], "upper_crystal": {"fills_the_heights_above_A": 22.87, "vectors_A": [[-2.7287, 0.0, 0.0], [0.9096, -6.8065, 0.0], [0.9096, -2.4309, 0.8421]], "atoms_A": [["Mo", 1.835, 2.23, 19.081]]}}, "notes_on_the_results": {"doubts": ["In the transmission's longer slab r²SCAN leaves a force of 0.11 eV/Å on a relaxed atom."]}, "run_times": ["r²SCAN relaxation between two leads, in our DFT code (39 atoms): 66 s on 16 vCPUs (AMD EPYC).", "r²SCAN transmission in our DFT code (59 atoms): 13,103 s on 32 vCPUs (AMD EPYC).", "PBEsol transmission in our DFT code (59 atoms): 3,212 s on 32 vCPUs (AMD EPYC).", "LAK transmission in our DFT code (59 atoms): 13,852 s on 32 vCPUs (AMD EPYC)."]}